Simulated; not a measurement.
{"film": "amorphous In–Ga oxide (In:Ga = 2:1)", "defect": "two H in an oxygen vacancy", "method": "Plane-wave PAW DFT in VASP 6.6.1, with the potentials In_d, Ga_d_GW, Zn, O and H, at 450 eV, in a periodic amorphous cell of about 72 metal atoms, made self-consistent at the one k-point (¼, ¼, ¼). Each run begins with a rough one in PBEsol, which in a charged cell gives a BRMIX warning, as it starts from neutral atoms. Every run is a single point at a structure that r²SCAN relaxed in our DFT code, in a cell that a learned potential had quenched. A defect's structure is a minimum from a search about one site. It needn't be the lowest there, nor its charge the stable one. The cell has one defect for about 100 O, and a uniform background cancels any charge. Its O are matched to the perfect film's by the least movement, which also names any vacant site, and a distance from the defect is from the nearest of that site and its H. r²SCAN and LAK are meta-GGAs, and HSE06 is a screened hybrid. A quadrupole coupling, as NMR sees it, is C_Q = eQV_zz/h, where V_zz is the largest principal value in size of the electric field gradient at the nucleus, with the atoms at rest and no spin. η is that tensor's asymmetry, from 0 to 1, and near 1 the sign of C_Q means little. Q is 2.85783 for ²H, −25.58 for ¹⁷O, 772 for ¹¹⁵In, 107 for ⁷¹Ga and 122 for ⁶⁷Zn, in mb (Pyykkö, Mol. Phys. 116, 1328, 2018), the last good to 8%. The cores are frozen, so their polarisation is left out. The atoms described are any H, any hydroxyl's O, the nearest metal to any H on metal and, where electrons are trapped, the nearby metal or pair of metals whose spheres gain most s electrons in r²SCAN. Beside an H, those must also match the metals that hold the electrons in our DFT code. If that leaves no O or no metal, the most changed one is added, which is that within 4 Å whose 1s level the defect moves most, up or down. In, Ga and Zn count as bonded to O within 2.65, 2.35 and 2.5 Å, and to H within 2.45, 2.2 and 2.25, and H to O within 1.3.", "film's_making": "The film is modelled by 8 cubic, periodic and stoichiometric cells of 180 atoms, with no surface and no hydrogen of their own. A learned potential cooled each from a melt, at 10 K/ps from 1,900 to 700 K, at no pressure. r²SCAN relaxed the cells to zero pressure, though a cube keeps a shear stress of about 1 GPa, and aged them: it put a vacancy (neutral, and +2) or a proton at each O, or a hydride beside each metal atom, relaxed, undid that and relaxed again, and kept any form that was over 0.04 eV lower with no O–O or metal–metal bond. A wider search can still find lower ones. A sputtered or ALD film isn't made so, and its structure may differ.", "known_errors": "Against PySCF's r²SCAN with all electrons in 11 small molecules, the gradients at In, Ga and Zn were on average 10 to 12% too small with the usual potentials, and 2 to 4% with semicore ones, which free the next s and p shells. With either they were about 4% too small at O, and 3% too large at H. In four cells of amorphous InGaZnO₄, semicore potentials raised In's by 10%, Ga's by 9% and Zn's by 4%. No value here is corrected for that. In five defects' cells with the usual potentials, a cutoff of 600 eV or four k-points moved an element's in r²SCAN by under 1% on average. No larger cell was tried, and no second code has repeated a film.", "lab_check": "Against seven measured couplings of Zn, Ga and O in crystalline oxides and hydroxides, r²SCAN's median miss was 20%, which misses our bar of 15%, LAK's 20% and HSE06's 18%. r²SCAN's were 20 to 26% too small at three Ga, 43% at the one Zn, and up to 17% too large at three O. With semicore potentials, which we tried afterwards, its median miss was 18%. We found none at In or H, or in a film.", "series": "Quadrupole couplings: pairs of H in oxygen vacancies in amorphous In–Ga oxide (In:Ga = 2:1)", "cell": {"name": "cell 6, site 78", "atoms_with_no_defect": "In48 Ga24 O108", "side_Å": 13.28, "film's_density_g/cm³": 6.44}, "charge": "+2", "hydrogen_is": "one H on metal and a hydroxyl", "metals_about_the_vacant_site_in_the_perfect_film": "In4", "atoms_within_4_Å_of_the_defect_or_described_below,_by_their_numbers_in_this_cell,_xyz_in_Å": "the vacant site: 0.31 -0.03 -0.15; H 179: 0.00 0.00 0.00; H 180: -0.30 -0.62 -3.75; O 159: -0.91 0.15 -3.77; In 9: -1.00 1.65 -0.22; In 13: -0.88 -1.00 1.46; O 87: -0.18 -1.95 -5.33; Ga 50: -2.41 -0.43 -2.67; O 79: -1.63 -2.07 -2.31; O 139: 1.94 0.06 -4.58; In 2: -1.11 -0.13 -6.07; In 15: 2.31 1.40 -0.74; O 133: 0.66 -2.35 0.87; In 24: 1.49 -2.12 -1.06; In 12: 0.85 1.71 -3.80; O 153: 0.41 2.05 -1.71; In 27: -0.80 -3.25 -3.89; O 130: 2.44 -0.42 -1.74; O 100: -2.12 0.81 1.51; O 113: 1.07 -2.86 -2.91; O 115: 0.41 0.39 2.86; O 112: 2.89 0.50 1.14; O 131: -2.65 0.76 -1.32; O 168: -0.01 1.69 -5.89; O 108: -0.24 3.13 1.26; O 166: -2.42 -2.25 0.81; In 16: 1.56 -2.15 -6.40; O 160: -3.88 -0.78 -3.77; Ga 49: 2.16 0.99 2.78; Ga 68: 3.30 -0.53 -3.42; In 5: -1.01 2.03 3.10; O 173: -2.59 -1.42 6.55; O 170: 0.57 -0.45 5.78; O 110: -3.15 1.06 -5.83", "nuclei": [{"nucleus": "²H of atom 179", "is": "an H on metal", "neighbours_(and_how_many_O_each_metal_has)": "In at 1.94 Å (5 O), In at 1.97 Å (5 O); nearest O at 2.60 and 2.70 Å", "C_Q_MHz": {"r²SCAN": -0.031, "LAK": -0.033, "HSE06": -0.032}, "η": {"r²SCAN": 0.86, "LAK": 0.87, "HSE06": 0.87}}, {"nucleus": "²H of atom 180", "is": "a hydroxyl's H", "neighbours_(and_how_many_O_each_metal_has)": "nearest O at 0.978 and 2.07 Å; its O has Ga at 1.95 Å (4 O), In at 2.33 Å (6 O), In at 2.34 Å (6 O)", "C_Q_MHz": {"r²SCAN": 0.26, "LAK": 0.26, "HSE06": 0.263}, "η": {"r²SCAN": 0.06, "LAK": 0.06, "HSE06": 0.06}}, {"nucleus": "¹⁷O of atom 159", "is": "a hydroxyl's O", "neighbours_(and_how_many_O_each_metal_has)": "Ga at 1.95 Å (4 O), In at 2.33 Å (6 O), In at 2.34 Å (6 O); H at 0.978 Å", "from_the_defect_Å": 0.98, "in_the_perfect_film": "Ga at 1.83 Å (4 O), In at 2.11 Å (6 O), In at 2.16 Å (6 O)", "moved_from_there_Å": 0.2, "in_the_perfect_film_in_r²SCAN": {"C_Q_MHz": 5.73, "η": 0.42}, "C_Q_MHz": {"r²SCAN": -5.26, "LAK": -5.6, "HSE06": -5.22}, "η": {"r²SCAN": 0.59, "LAK": 0.51, "HSE06": 0.62}}, {"nucleus": "¹¹⁵In of atom 9", "is": "the nearest metal to an H on metal", "neighbours": "O at 2.09, 2.17, 2.18, 2.22 and 2.23 Å; H at 1.94 Å; nearest metal Ga at 3.09 Å", "from_the_defect_Å": 1.94, "in_the_perfect_film": "O at 2.09, 2.15, 2.16, 2.20, 2.22 and 2.28 Å; nearest metal Ga at 3.13 Å", "moved_from_there_Å": 0.1, "in_the_perfect_film_in_r²SCAN": {"C_Q_MHz": -95, "η": 0.69}, "C_Q_MHz": {"r²SCAN": 81, "LAK": 82, "HSE06": 83}, "η": {"r²SCAN": 0.67, "LAK": 0.64, "HSE06": 0.71}}], "other_atoms_within_4_Å": {"columns": "the atom (and its neighbours), its distance from the defect in Å, C_Q in MHz in the perfect film in r²SCAN, the same here in r²SCAN, LAK and HSE06, and η here in r²SCAN", "rows": ["In 13 (5 O and 1 H, was 6 O) 1.97 123 84 83 88 0.33", "O 87 (In3) 2.07 5.82 5.92 5.51 6.19 0.26", "Ga 50 (4 O) 2.38 10.0 20.7 21.0 21.6 0.72", "O 79 (In2Ga) 2.45 4.55 4.17 3.87 4.40 0.79", "O 139 (In2Ga) 2.48 4.42 4.58 4.32 4.77 0.73", "In 2 (6 O) 2.50 -210 -270 -269 -284 0.55", "In 15 (5 O, was 6 O) 2.52 -237 352 349 368 0.51", "O 133 (In3Ga) 2.56 0.66 1.93 -1.75 2.10 0.94", "In 24 (4 O, was 5 O) 2.57 174 -265 -261 -282 0.90", "In 12 (6 O) 2.59 -180 -245 -242 -260 0.71", "O 153 (In4) 2.60 3.04 3.85 3.58 4.06 0.48", "In 27 (5 O) 2.69 -108 -166 -164 -175 0.41", "O 130 (In2Ga) 2.69 5.19 6.09 5.60 6.35 0.32", "O 100 (In4) 2.73 -3.12 -2.77 -2.65 -2.92 0.83", "O 113 (In3) 2.76 5.94 5.72 5.31 5.98 0.53", "O 115 (In2Ga2) 2.91 3.50 3.18 3.01 3.33 0.58", "O 112 (InGa2) 2.93 5.54 5.64 5.36 5.82 0.22", "O 131 (In2Ga) 3.05 -3.92 -4.28 -4.03 -4.43 0.86", "O 168 (In4) 3.16 -3.18 2.91 2.70 3.04 0.86", "O 108 (In3Ga) 3.39 -2.36 -2.16 -2.02 -2.31 0.50", "O 166 (In2Ga) 3.40 5.33 5.26 4.80 5.57 0.32", "In 16 (5 O) 3.58 208 183 181 194 0.78", "O 160 (In2Ga2) 3.58 -2.44 -3.08 -2.94 -3.19 0.74", "Ga 49 (4 O) 3.61 22.0 22.1 22.2 22.6 0.09", "Ga 68 (4 O) 3.61 22.6 23.1 23.0 23.7 0.15", "In 5 (6 O) 3.84 -94 -109 -109 -115 0.45", "O 173 (In3Ga) 3.84 2.19 2.40 2.27 2.48 0.50", "O 170 (In3Ga) 3.85 -3.15 -3.07 -2.92 -3.16 0.85", "O 110 (In2Ga2) 3.91 -3.09 -2.79 -2.68 -2.86 0.17"]}, "run_times": ["r²SCAN ground state, with core levels and field gradients, in VASP, 2 runs (180 to 181 atoms): 545 to 695 s each on 16 vCPUs (Intel Xeon).", "LAK ground state, with core levels and field gradients, in VASP (181 atoms): 892 s on 16 vCPUs (AMD EPYC).", "HSE06 ground state, with core levels and field gradients, in VASP (181 atoms): 2,645 s on 16 vCPUs (Intel Xeon)."]}